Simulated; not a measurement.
{"formula": "MgSnVF6", "space_group": "P-31c", "property": "Raman spectrum", "method": {"name": "harmonic modes at Γ, from force constants by displacements in r²SCAN+U, and Raman tensors by perturbation theory in PBEsol, with Placzek's formula for a powder's areas at 532 nm and 300 K, off resonance", "program": "The DFT code, with our own scripts for the modes, their symmetries and their areas", "known_error": "In our tests on 11 magnets with a gap, ten of them with a U, half of 62 measured Raman lines were met within 1.2%, and nine in ten within 3.8%."}, "notes": ["Strongest means of largest area. Widths aren't calculated, and a narrow line may stand taller.", "At third order the DFT code takes a magnet only in a GGA without a U, whose gap is usually far too narrow, and the response may then be several times too large. So the lines' areas, the permittivity and any longitudinal frequency are unsettled, and nothing that rests on them counts as a value.", "Only a few kinds of bond are examined in naming a mode's motion, so it may also stretch others.", "Scattering by magnons is left out.", "The values leave out spin–orbit coupling.", "The remaining notes are on the crystal's structure and ground state.", "In our tests on five chlorides and bromides, the gap in r²SCAN with a U was up to 1.5 eV too narrow. We have tested no fluoride, whose gap may be several eV too narrow.", "r²SCAN+U can choose the wrong magnetic order, or give one to a crystal that really has none."], "caution": "Some of these results are doubtful; see the notes after them.", "values": {"lines_allowed_by_symmetry": 11, "strongest_line_cm-1": null, "strongest_line_percent_of_area": null, "strongest_line_efficiency_1e-9_per_cm_per_sr": null, "total_efficiency_1e-9_per_cm_per_sr": null, "lines": [{"frequency_cm-1": 85, "symmetry": "Eg", "area_percent_of_strongest": null, "kinetic_energy_and_motion": "F 60%, V 28%"}, {"frequency_cm-1": 140, "symmetry": "Eg", "area_percent_of_strongest": null, "kinetic_energy_and_motion": "F 98%"}, {"frequency_cm-1": 210, "symmetry": "Eg", "area_percent_of_strongest": null, "kinetic_energy_and_motion": "F 89%"}, {"frequency_cm-1": 211, "symmetry": "A1g", "area_percent_of_strongest": null, "kinetic_energy_and_motion": "F 100%"}, {"frequency_cm-1": 285, "symmetry": "Eg", "area_percent_of_strongest": null, "kinetic_energy_and_motion": "F 89%"}, {"frequency_cm-1": 307, "symmetry": "Eg", "area_percent_of_strongest": null, "kinetic_energy_and_motion": "F 69%, Mg 18%"}, {"frequency_cm-1": 333, "symmetry": "Eg", "area_percent_of_strongest": null, "kinetic_energy_and_motion": "F 97%; stretches V–F"}, {"frequency_cm-1": 389, "symmetry": "A1g", "area_percent_of_strongest": null, "kinetic_energy_and_motion": "F 100%"}, {"frequency_cm-1": 395, "symmetry": "Eg", "area_percent_of_strongest": null, "kinetic_energy_and_motion": "F 58%, V 38%; stretches V–F"}, {"frequency_cm-1": 430, "symmetry": "Eg", "area_percent_of_strongest": null, "kinetic_energy_and_motion": "Mg 57%, F 40%; stretches Mg–F"}, {"frequency_cm-1": 436, "symmetry": "A1g", "area_percent_of_strongest": null, "kinetic_energy_and_motion": "F 100%"}], "optical_modes_by_where_symmetry_allows_them": {"Raman": "3A1g + 8Eg", "infrared": "5A2u + 9Eu", "neither Raman nor infrared": "4A1u + 5A2g"}, "mean_electronic_permittivity_in_PBEsol": null}, "structure": {"cell": {"a": 5.38, "c": 10.131}, "sites": [["Mg", "2c", "1/3", "2/3", 0.25], ["Sn", "2b", 0, 0, 0], ["V", "2d", "2/3", "1/3", 0.25], ["F", "12i", 0.0132, 0.3668, 0.1429]], "relaxed_in": "r²SCAN+U (U = 1 eV on V)", "starting_structure": "a calculated one from the Alexandria database"}, "ground_state": {"method": "r²SCAN+U", "program": "dft", "energy_above_hull_meV_per_atom": 86, "magnetic_order": "ferromagnetic", "kind_of_order_is_decided_in_this_method": false}, "notes_on_the_results": {"notes": ["By the unsettled areas, the line of largest area, at 436 cm⁻¹ and of symmetry A1g, has an efficiency of 2054 × 10⁻⁹ per cm and steradian, and 55% of the area of all the lines. Together, they have 3751 × 10⁻⁹ per cm and steradian.", "In the vibration at 436 cm⁻¹, with the largest move of an atom taken as 0.1 Å, the first-order changes of length include +0.06 Å for Mg–F (1.99 Å long) and +0.07 Å for V–F (2.09 Å long).", "With a least direct gap of only 0.81 eV in PBEsol, the Raman strengths are rough, and in our test a gap of 1.2 eV gave ZnO the wrong strongest line. They grow fast as a gap narrows, so any error in the gap shows in them, and a laser of 2.33 eV that is near the real gap, or above it, gives other strengths, by resonance.", "Its harmonic spectrum, by frozen waves, has a mode of 26i cm⁻¹ at M, so the crystal may distort at 0 K, and all of this is for the undistorted structure.", "The remaining notes are on the crystal's structure and ground state.", "The magnetic order is undecided, since the lowest states are too close to rank with confidence.", "The gap depends on the order: in r²SCAN+U and on the same k-points, another state, with opposed spins and no net moment, has a gap that is 0.13 eV wider."]}, "run_times": {"this_property": ["r²SCAN+U finite-difference Γ-point phonons with their ground state (18 atoms, 75 k-points, spin-polarised): 2.2 min on 16 vCPUs (AMD EPYC).", "PBEsol single point, 3 runs (18 atoms, spin-polarised): from 9 s (48 k-points) to 29 s (196 k-points) on 4 vCPUs (Intel Xeon), summing to 51 s.", "PBEsol DFPT Raman tensors and χ⁽²⁾ with their ground state (18 atoms, 75 k-points, 144-point k-mesh for the field's response in a reduced basis, spin-polarised): 42 min on 16 vCPUs (Intel Xeon).", "PBEsol single point with band energies, 2 runs (18 atoms, 196 k-points, spin-polarised): 10 s (bands at 74 k-points) and 13 s (bands at 18 k-points) on 16 vCPUs (Intel Xeon).", "Together these used 12 vCPU-hours."]}}